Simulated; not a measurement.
{"series": "interstitial O in a stack of SiO₂ on Si(111), by its depth at interface 2, Si(111) under SiO₂", "what_changes": "its depth, and with it the local bonds and strain, and the potential of any built-in field, which in a glass is an accident of this small cell", "about": "These values are gathered from the members' own records, and the series may have further members that aren't given here. A pair of members is compared in the methods that have both. The methods disagree on it if two put it in opposite orders, each by more than any stated margin, and it's otherwise too close to tell if one is within that margin. Signs are counted likewise. A percentage is null where the mean size is within the margin. Agreement between methods doesn't show that they're right.", "quantities": [{"quantity": "the formation energy of charge 0, in eV, with atoms exchanged with their elements", "methods_and_checks": ["Plane-wave PAW DFT, with waves that fade out about a cutoff of 510 eV and end at 561, the one k-point (¼, ¼, ¼) and 0.01 eV of Gaussian smearing. The meta-GGA r²SCAN and the screened hybrid HSE06 each relaxed all the atoms, at a fixed lattice. Each cell is a periodic stack of 200 to 350 atoms or so, and a charge's images are corrected for in a model of layered dielectrics. Each charge has the lowest form that a search found near that site with the charge kept at the defect. Where a level lies outside the stack's gap, one of its charges is only metastable, and may lie several eV over a form that gives its carrier to the bands. A layer's band edges are calculated apart, in the same functional on a k-mesh, and lined up by the potential at its inner atoms. They are the bulk material's, and lack a thin layer's confinement, though a monolayer's are those of the lone sheet. A crystal's have r²SCAN's shift from spin–orbit coupling, which nothing else has, and a glass's lie in the tails of its bands. Against 10 measured levels of dangling bonds at Si and SiC under SiO₂, HSE06 was 0.58 eV off on average (28% of the gap). That failed our check, as it did no better between like cases than predicting no change. On Si its +1/0 levels were on average 0.31 eV too low (28%), and its 0/−1 levels 0.13 eV too high (12%). On SiC those of a C adatom over a second-layer C, which may not be the measured centre, were 2.01 eV too high (62%). Against 46 measured levels of main-group defects in bulk crystals, placed in the middle of such stacks' channels, HSE06 gave a value for 43, and was 0.13 eV off on average (7% of the gap). That missed our marks, but beat predicting no change between like cases. Against 24 measured levels of transition metals placed likewise, HSE06 was 0.18 eV off on average (13% of the gap). That passed our check. Against 9 measured levels in insulators, which are less surely assigned, HSE06 gave a value for 7, and was 0.54 eV off on average (8% of the insulator's calculated gap), mostly too low. That missed our marks, but beat predicting no change between like cases. Against 36 measured valence offsets at insulators, HSE06 was 0.73 eV off on average (36% of their size), mostly too low. That missed our marks, but beat predicting no change between like cases. HSE06's isotropic hyperfine couplings were a median of 22% from 9 measured ones. That missed our marks, but beat predicting no change between like cases."], "members": [{"member": "6.2 Å into the amorphous SiO₂ from interface 1, Si(111) under SiO₂ (started beside O251)", "note": "Its own record counts from the other face of Si, whose edge differs by -0.00 eV in HSE06. In HSE06 these atoms have left their sites in the clean stack, by up to 1.6 Å: in charge −2, O215. The energies and levels of such a charge include that rearrangement. In HSE06's charge 0 the added atom has pushed one of the stack's own over 2 Å away. The place given is the added atom's, and the trap may lie several Å from it. A cell of twice the area moves HSE06's energy of charge −2 by +0.31 eV, so the values aren't converged to better than that.", "HSE06": 1.63, "HISS": 1.67, "r²SCAN": 1.56}, {"member": "0.4 Å into the Si from interface 2, Si(111) under SiO₂ (started beside O237)", "HSE06": -3.55, "HISS": -3.85, "r²SCAN": -3.71}, {"member": "0.5 Å into the Si from interface 2, Si(111) under SiO₂ (started beside O272)", "HSE06": -3.15, "HISS": -3.45, "r²SCAN": -3.35}, {"member": "0.5 Å into the Si from interface 2, Si(111) under SiO₂ (started beside Si4)", "HSE06": -3.15, "HISS": -3.45, "r²SCAN": -3.35}, {"member": "0.7 Å into the Si from interface 2, Si(111) under SiO₂ (started beside O198)", "note": "In HSE06's charge −1 and −2 the defect's rebonding has left Si20 short of a bond, about 5 Å away and 1.5 Å into the Si from interface 2, Si(111) under SiO₂. In charge −1 an unpaired electron is centred there. A carrier on such an atom counts as staying at the defect, but the place given and the model of the images don't follow it there. In HSE06's charge 0 the added atom has displaced one of the stack's own, which leaves O262 as the interstitial. ", "HSE06": -3.19, "HISS": -3.48, "r²SCAN": -3.34}, {"member": "2.5 Å into the Si from interface 2, Si(111) under SiO₂ (started beside Si31)", "HSE06": -2.79, "HISS": -3.06, "r²SCAN": -3.0}, {"member": "9.0 Å into the Si from interface 2, Si(111) under SiO₂ (started beside Si64)", "HSE06": -2.6, "HISS": -2.83, "r²SCAN": -2.79}], "agreement": {"margin": 0.05, "all methods": {"on_each_member's_sign": {"agree": 7, "disagree": 0}, "on_each_pair's_order": {"agree": 18, "disagree": 0, "too_close_to_tell": 3}}, "HISS against HSE06": {"on_each_member's_sign": {"agree": 7, "disagree": 0}, "on_each_pair's_order": {"agree": 18, "disagree": 0, "too_close_to_tell": 3}, "mean_difference": -0.236, "mean_absolute_difference_as_percent_of_the_mean_size": 8.6, "mean_absolute_difference_in_changes_between_members_as_percent_of_their_mean_size": 7.0}, "r²SCAN against HSE06": {"on_each_member's_sign": {"agree": 7, "disagree": 0}, "on_each_pair's_order": {"agree": 18, "disagree": 0, "too_close_to_tell": 3}, "mean_difference": -0.169, "mean_absolute_difference_as_percent_of_the_mean_size": 5.9, "mean_absolute_difference_in_changes_between_members_as_percent_of_their_mean_size": 3.3}}}, {"quantity": "the level 0/−2, in eV over the valence edge of Si", "methods_and_checks": ["Plane-wave PAW DFT, with waves that fade out about a cutoff of 510 eV and end at 561, the one k-point (¼, ¼, ¼) and 0.01 eV of Gaussian smearing. The meta-GGA r²SCAN and the screened hybrid HSE06 each relaxed all the atoms, at a fixed lattice. Each cell is a periodic stack of 200 to 350 atoms or so, and a charge's images are corrected for in a model of layered dielectrics. Each charge has the lowest form that a search found near that site with the charge kept at the defect. Where a level lies outside the stack's gap, one of its charges is only metastable, and may lie several eV over a form that gives its carrier to the bands. A layer's band edges are calculated apart, in the same functional on a k-mesh, and lined up by the potential at its inner atoms. They are the bulk material's, and lack a thin layer's confinement, though a monolayer's are those of the lone sheet. A crystal's have r²SCAN's shift from spin–orbit coupling, which nothing else has, and a glass's lie in the tails of its bands. Against 10 measured levels of dangling bonds at Si and SiC under SiO₂, HSE06 was 0.58 eV off on average (28% of the gap). That failed our check, as it did no better between like cases than predicting no change. On Si its +1/0 levels were on average 0.31 eV too low (28%), and its 0/−1 levels 0.13 eV too high (12%). On SiC those of a C adatom over a second-layer C, which may not be the measured centre, were 2.01 eV too high (62%). Against 46 measured levels of main-group defects in bulk crystals, placed in the middle of such stacks' channels, HSE06 gave a value for 43, and was 0.13 eV off on average (7% of the gap). That missed our marks, but beat predicting no change between like cases. Against 24 measured levels of transition metals placed likewise, HSE06 was 0.18 eV off on average (13% of the gap). That passed our check. Against 9 measured levels in insulators, which are less surely assigned, HSE06 gave a value for 7, and was 0.54 eV off on average (8% of the insulator's calculated gap), mostly too low. That missed our marks, but beat predicting no change between like cases. Against 36 measured valence offsets at insulators, HSE06 was 0.73 eV off on average (36% of their size), mostly too low. That missed our marks, but beat predicting no change between like cases. HSE06's isotropic hyperfine couplings were a median of 22% from 9 measured ones. That missed our marks, but beat predicting no change between like cases."], "members": [{"member": "in charge 0, 6.2 Å into the amorphous SiO₂ from interface 1, Si(111) under SiO₂; in charge −2, 4.5 Å into the amorphous SiO₂ from interface 2, Si(111) under SiO₂ (started beside O251)", "note": "Its own record counts from the other face of Si, whose edge differs by -0.00 eV in HSE06. In HSE06 these atoms have left their sites in the clean stack, by up to 1.6 Å: in charge −2, O215. The energies and levels of such a charge include that rearrangement. In HSE06's charge 0 the added atom has pushed one of the stack's own over 2 Å away. The place given is the added atom's, and the trap may lie several Å from it. A cell of twice the area moves HSE06's energy of charge −2 by +0.31 eV, so the values aren't converged to better than that.", "TASK": -0.01, "r²SCAN": -0.05}, {"member": "in charge 0, 0.5 Å into the Si from interface 2, Si(111) under SiO₂; in charge −2, 0.9 Å into the amorphous SiO₂ from interface 2, Si(111) under SiO₂ (started beside O272)", "HSE06": 2.62, "HISS": 3.04, "TASK": 2.47}, {"member": "in charge 0, 0.7 Å into the Si from interface 2, Si(111) under SiO₂; in charge −2, 0.4 Å into the amorphous SiO₂ from interface 2, Si(111) under SiO₂ (started beside O198)", "note": "In HSE06's charge −1 and −2 the defect's rebonding has left Si20 short of a bond, about 5 Å away and 1.5 Å into the Si from interface 2, Si(111) under SiO₂. In charge −1 an unpaired electron is centred there. A carrier on such an atom counts as staying at the defect, but the place given and the model of the images don't follow it there. In HSE06's charge 0 the added atom has displaced one of the stack's own, which leaves O262 as the interstitial. ", "HSE06": 2.32, "HISS": 2.73, "TASK": 2.23, "r²SCAN": 1.96}]}, {"quantity": "the formation energy of charge −2, in eV, with atoms exchanged with their elements and the Fermi level at the valence edge of Si", "methods_and_checks": ["Plane-wave PAW DFT, with waves that fade out about a cutoff of 510 eV and end at 561, the one k-point (¼, ¼, ¼) and 0.01 eV of Gaussian smearing. The meta-GGA r²SCAN and the screened hybrid HSE06 each relaxed all the atoms, at a fixed lattice. Each cell is a periodic stack of 200 to 350 atoms or so, and a charge's images are corrected for in a model of layered dielectrics. Each charge has the lowest form that a search found near that site with the charge kept at the defect. Where a level lies outside the stack's gap, one of its charges is only metastable, and may lie several eV over a form that gives its carrier to the bands. A layer's band edges are calculated apart, in the same functional on a k-mesh, and lined up by the potential at its inner atoms. They are the bulk material's, and lack a thin layer's confinement, though a monolayer's are those of the lone sheet. A crystal's have r²SCAN's shift from spin–orbit coupling, which nothing else has, and a glass's lie in the tails of its bands. Against 10 measured levels of dangling bonds at Si and SiC under SiO₂, HSE06 was 0.58 eV off on average (28% of the gap). That failed our check, as it did no better between like cases than predicting no change. On Si its +1/0 levels were on average 0.31 eV too low (28%), and its 0/−1 levels 0.13 eV too high (12%). On SiC those of a C adatom over a second-layer C, which may not be the measured centre, were 2.01 eV too high (62%). Against 46 measured levels of main-group defects in bulk crystals, placed in the middle of such stacks' channels, HSE06 gave a value for 43, and was 0.13 eV off on average (7% of the gap). That missed our marks, but beat predicting no change between like cases. Against 24 measured levels of transition metals placed likewise, HSE06 was 0.18 eV off on average (13% of the gap). That passed our check. Against 9 measured levels in insulators, which are less surely assigned, HSE06 gave a value for 7, and was 0.54 eV off on average (8% of the insulator's calculated gap), mostly too low. That missed our marks, but beat predicting no change between like cases. Against 36 measured valence offsets at insulators, HSE06 was 0.73 eV off on average (36% of their size), mostly too low. That missed our marks, but beat predicting no change between like cases. HSE06's isotropic hyperfine couplings were a median of 22% from 9 measured ones. That missed our marks, but beat predicting no change between like cases."], "members": [{"member": "4.5 Å into the amorphous SiO₂ from interface 2, Si(111) under SiO₂ (started beside O251)", "note": "Its own record counts from the other face of Si, whose edge differs by -0.00 eV in HSE06. In HSE06 these atoms have left their sites in the clean stack, by up to 1.6 Å: in charge −2, O215. The energies and levels of such a charge include that rearrangement. In HSE06's charge 0 the added atom has pushed one of the stack's own over 2 Å away. The place given is the added atom's, and the trap may lie several Å from it. A cell of twice the area moves HSE06's energy of charge −2 by +0.31 eV, so the values aren't converged to better than that."}, {"member": "0.9 Å into the amorphous SiO₂ from interface 2, Si(111) under SiO₂ (started beside O272)", "HSE06": 2.09, "HISS": 2.63, "r²SCAN": 1.24}, {"member": "0.4 Å into the amorphous SiO₂ from interface 2, Si(111) under SiO₂ (started beside O198)", "note": "In HSE06's charge −1 and −2 the defect's rebonding has left Si20 short of a bond, about 5 Å away and 1.5 Å into the Si from interface 2, Si(111) under SiO₂. In charge −1 an unpaired electron is centred there. A carrier on such an atom counts as staying at the defect, but the place given and the model of the images don't follow it there. In HSE06's charge 0 the added atom has displaced one of the stack's own, which leaves O262 as the interstitial. ", "HSE06": 1.46, "HISS": 1.98}]}]}